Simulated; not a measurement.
{"material": "amorphous Si₂N₂O", "defect": "interstitial Au", "method": "These results are calculated by density functional theory, in the hybrid HSE06 unless a key names another functional. The film is modelled by 6 periodic cells, with no surface, which were chosen from 32 for a low energy, a wide gap and few dangling bonds. First the learned potential PET-MAD-S 1.6 quenched 1 from the melt at about 60 K/ps, with springs to keep hot anions from pairing; learned NEP potentials quenched 5 from the melt at about 4 K/ps and a chosen density, with springs against gas molecules, and the learned PET-MAD-S 1.6 annealed those. r²SCAN then aged each by keeping whichever of over 100 local disturbances lowered it, and r²SCAN+rVV10 relaxed it to zero stress. Plain r²SCAN then relaxed its atoms once more. Each site is a random hollow of a cell. The film only relaxes about the defect, and isn't melted or annealed with it, so an impurity that was there during growth may be bonded otherwise. The search can move the defect by a bond or more, and to another place at each charge. Our plane-wave PAW DFT code relaxed each charge at fixed volume and spin, first in r²SCAN (500 eV) from distorted starts and from the neighbouring charges' structures, and then in HSE06 (450 eV) from the best of those, at the k-point (¼, ¼, ¼), with Γ too for the band edges. Spin–orbit coupling and zero-point motion are left out. Charged cells have Kumagai and Oba's correction, and vertical levels that of Gake et al., both in our own code, with the film's dielectric constants from perturbation theory in r²SCAN, at Γ in one to three of its cells.", "known_error": "In our tests, mostly on vacancies, H and main-group guests in oxides and nitrides, a site's thermodynamic level in HSE06 moved by 0.05 eV in VASP at the same structures (root mean square), by 0.2 in a cell four times as large, and by 0.2 with 60% more starts, which moved a mean of six sites by 0.1. Most hardly moved, and a few by 1 eV or more. Those starts moved HSE06's vertical levels by 0.4 eV, and formation energies in both HSE06 and r²SCAN by 0.2, apart from two sites in Si₃N₄. Where we compared them, HSE06's gaps of such cells lay from about 1.5 eV under measured ones (SiO₂ and AlN) to about 1 over (Nb₂O₅), so whether a level near an edge is in a real film's gap isn't settled.", "check_against_measurements": "We found no measured level of an identified defect in an amorphous nitride. In HSE06, eleven vertical levels in amorphous oxides were 0.9 eV from measured absorption, photoemission and detrapping energies (root mean square), which misses our bar of 0.6, though an absorption also has the attraction that these leave out. The error in a change was 1.2 eV, against 2.1 for predicting none. HSE06's thermodynamic levels in two silicate glasses failed against redox potentials in melts: under 80% of pairs were in order, and changes were worse than predicting none. A melt compensates each charge and these cells don't, and the errors follow the defect's charge, by about 1 eV for each unit.", "definitions": "A level is the Fermi level at which two relaxed charges are equal in energy, whatever barrier lies between them. A vertical level keeps the atoms of its first charge, and has no attraction between electron and hole. Each method's edges are its own highest filled and lowest empty levels of the same cell with nothing added. They can be tail states, and they and the film's own traps can lie on the miscoordinated atoms that a fast quench leaves. U is the level at which a charge gains an electron less that at which it loses one. It is given only at sites where every carrier is on or beside the defect, and the spin on the Au changes in both steps with no bond between anions made or broken, so its mean needn't be the difference of the mean levels. A carrier counts as spread if under about half of it lies in a sphere of 15 atoms' volume. So small a cell can't hold a shallow, hydrogen-like state. A state with no unpaired electron is spin-restricted. Each method has its own state of each charge, which is the lowest that it found, except that one with a spread carrier has to be 0.7 eV lower to count, and one with a carrier trapped elsewhere 0.5 eV. Charges that weren't tried can be lower, as the film itself can trap further carriers. A bond is any contact within 0.45 Å of the covalent radii's sum that no third atom bridges at over 80°. Formation energies have the Fermi level at the method's own valence edge, and exchange atoms with fcc Au. They leave out what the glass itself gained, where undoing the defect shows a gain. If the Au held all the change, its formal valence would be the charge. An atom's spin or share is that in its Voronoi cell.", "charges_tried": ["+2", "+1", "0", "−1"], "charges_left_out_as_too_large_for_the_cell": ["+3"], "site": "4 of 6", "place_angstrom": [2.15, 8.36, 5.0], "the_host_cells_atoms_by_number_of_bonds_in_r2scan": {"N": {"2": 1, "3": 42, "4": 1}, "O": {"2": 21, "3": 1}, "Si": {"4": 43, "5": 1}}, "structure_before_relaxing_made_from_the_r2scan_host": {"lattice_angstrom": [[10.914, -0.054, 0.13], [-0.053, 10.966, 0.241], [0.13, 0.241, 10.804]], "positions_angstrom": {"N1": [7.07, 7.89, 7.65], "N2": [8.35, 8.56, 3.06], "N3": [9.15, 5.31, 3.82], "N4": [4.66, 2.95, 1.29], "N5": [0.16, 7.31, 9.92], "N6": [0.18, 7.77, 3.77], "N7": [9.4, 1.36, 2.13], "N8": [4.72, 7.59, 9.45], "N9": [7.15, 4.11, 5.3], "N10": [1.96, 6.48, 0.44], "N11": [10.13, 6.5, 1.86], "N12": [2.48, 6.41, 8.42], "N13": [0.32, 10.53, 9.38], "N14": [7.04, 9.57, 5.29], "N15": [10.69, 0.41, 7.08], "N16": [4.58, 2.88, 9.33], "N17": [0.65, 8.8, 1.21], "N18": [1.11, 5.06, 3.79], "N19": [4.57, 0.67, 7.57], "N20": [6.7, 1.43, 5.86], "N21": [6.26, 9.37, 9.93], "N22": [10.74, 10.15, 3.73], "N23": [9.74, 8.45, 8.15], "N24": [2.72, 9.41, 2.91], "N25": [6.81, 4.29, 10.28], "N26": [9.08, 0.67, 4.9], "N27": [0.22, 2.04, 4.36], "N28": [8.83, 8.58, 10.92], "N29": [4.14, 2.86, 6.56], "N30": [2.09, 1.67, 8.58], "N31": [4.63, 4.91, 4.65], "N32": [6.81, 4.12, 2.55], "N33": [9.22, 5.74, 6.67], "N34": [9.28, 2.9, 6.58], "N35": [4.42, 7.42, 1.33], "N36": [1.86, 0.17, 0.3], "N37": [9.03, 4.03, 0.93], "N38": [4.16, 11.0, 5.42], "N39": [3.83, 0.69, 2.48], "N40": [4.1, 5.25, 10.42], "N41": [7.07, 0.14, 3.15], "N42": [5.15, 9.08, 3.41], "N43": [2.75, 3.19, 3.56], "N44": [4.99, 5.14, 7.8], "O45": [4.12, 9.87, 0.55], "O46": [9.26, 8.27, 5.68], "O47": [2.71, 5.19, 6.16], "O48": [7.08, 1.91, 0.96], "O49": [8.5, 10.62, 9.13], "O50": [2.2, 10.32, 7.25], "O51": [0.53, 4.55, 7.42], "O52": [0.39, 3.21, 2.02], "O53": [0.66, 7.03, 6.59], "O54": [3.16, 6.91, 3.8], "O55": [2.4, 3.08, 10.89], "O56": [7.64, 10.5, 0.95], "O57": [7.62, 6.35, 1.67], "O58": [9.33, 3.99, 8.99], "O59": [6.92, 3.19, 7.84], "O60": [5.27, 2.46, 3.88], "O61": [7.24, 6.82, 5.12], "O62": [8.61, 6.26, 9.69], "O63": [4.64, 9.01, 7.33], "O64": [10.91, 2.27, 10.65], "O65": [2.31, 8.95, 9.78], "O66": [3.49, 5.1, 2.18], "Si67": [10.14, 1.57, 5.9], "Si68": [4.92, 8.69, 10.79], "Si69": [10.18, 0.81, 3.57], "Si70": [3.12, 10.66, 1.51], "Si71": [9.83, 4.28, 7.47], "Si72": [10.1, 2.67, 1.21], "Si73": [4.06, 10.4, 3.85], "Si74": [8.49, 4.71, 10.17], "Si75": [4.24, 4.56, 6.29], "Si76": [7.34, 8.14, 6.09], "Si77": [5.95, 3.99, 4.05], "Si78": [0.45, 7.12, 0.78], "Si79": [3.76, 2.05, 8.1], "Si80": [3.02, 5.13, 3.75], "Si81": [7.46, 0.29, 4.84], "Si82": [9.49, 7.61, 9.65], "Si83": [1.08, 3.31, 3.5], "Si84": [1.27, 9.93, 10.63], "Si85": [4.96, 1.43, 6.0], "Si86": [6.85, 9.4, 3.58], "Si87": [3.91, 3.59, 10.72], "Si88": [3.82, 10.33, 7.02], "Si89": [7.53, 2.85, 6.39], "Si90": [4.01, 2.37, 2.79], "Si91": [1.83, 7.37, 9.63], "Si92": [4.12, 6.09, 8.93], "Si93": [8.19, 5.49, 5.26], "Si94": [9.91, 10.19, 8.44], "Si95": [7.82, 0.76, 1.75], "Si96": [9.74, 8.76, 4.12], "Si97": [0.96, 9.08, 2.88], "Si98": [5.79, 8.5, 8.45], "Si99": [8.3, 4.97, 2.28], "Si100": [8.69, 7.56, 1.66], "Si101": [5.88, 3.93, 8.82], "Si102": [3.5, 6.02, 0.91], "Si103": [1.57, 5.78, 7.13], "Si104": [6.31, 3.32, 1.07], "Si105": [1.55, 1.88, 10.25], "Si106": [3.93, 7.98, 2.88], "Si107": [10.0, 7.32, 6.88], "Si108": [7.79, 9.88, 10.4], "Si109": [1.26, 0.34, 7.84], "Si110": [10.73, 6.05, 3.49], "Au111": [2.15, 8.36, 5.0]}}, "gap_in_hse06_ev": 4.78, "gap_in_r2scan_ev": 3.81, "levels": [{"charges": "+2/+1", "above_valence_edge_in_hse06_ev": -0.41, "below_conduction_edge_in_hse06_ev": 5.19, "above_valence_edge_in_r2scan_ev": -0.87, "notes_on_hse06": ["Here it lies below the valence edge, so charge +2 is at best metastable."]}, {"charges": "+1/0", "above_valence_edge_in_hse06_ev": 2.49, "below_conduction_edge_in_hse06_ev": 2.28, "above_valence_edge_in_r2scan_ev": 1.65}, {"charges": "0/−1", "above_valence_edge_in_hse06_ev": 2.07, "below_conduction_edge_in_hse06_ev": 2.71, "above_valence_edge_in_r2scan_ev": 1.47}, {"charges": "+1/−1", "above_valence_edge_in_hse06_ev": 2.28, "below_conduction_edge_in_hse06_ev": 2.5, "above_valence_edge_in_r2scan_ev": 1.56}], "vertical_levels": [{"from_charge": "+2", "to_charge": "+1", "above_valence_edge_in_hse06_ev": 0.97, "below_conduction_edge_in_hse06_ev": 3.8}, {"from_charge": "+1", "to_charge": "0", "above_valence_edge_in_hse06_ev": 4.75, "below_conduction_edge_in_hse06_ev": 0.03}, {"from_charge": "0", "to_charge": "+1", "above_valence_edge_in_hse06_ev": 0.75, "below_conduction_edge_in_hse06_ev": 4.03}, {"from_charge": "0", "to_charge": "−1", "above_valence_edge_in_hse06_ev": 3.2, "below_conduction_edge_in_hse06_ev": 1.58}, {"from_charge": "−1", "to_charge": "0", "above_valence_edge_in_hse06_ev": 0.92, "below_conduction_edge_in_hse06_ev": 3.86}], "u_by_charge_in_hse06_ev": {"+1": 2.9, "0": -0.43}, "states_in_hse06": [{"charge": "+2", "unpaired_electrons": 1, "carriers": "on or beside the defect", "formation_energy_in_r2scan_ev": 1.84, "correction_included_in_hse06_ev": 1.59, "bonds_of_the_added_Au": "O at 2.18, N at 2.40, N at 2.40, O at 2.40 Å", "atoms_with_most_spin": [{"atom": "Au111", "spin": 0.42}, {"atom": "N31", "spin": 0.24, "from_the_added_atom_angstrom": 2.4, "bonds": "Si at 1.78, Si at 1.80, Si at 1.93, Au at 2.40 Å"}, {"atom": "N1", "spin": 0.12, "from_the_added_atom_angstrom": 2.4, "bonds": "Si at 1.64, Si at 1.68, Au at 2.40 Å"}], "other_minima": [{"uncorrected_energy_over_this_in_hse06_ev": -0.17, "unpaired_electrons": 1, "carriers": "some trapped elsewhere in the film"}], "unpaired_electrons_tried_in_either_method": [1], "starts": {"HSE06": 2, "r²SCAN": 23}, "largest_force_ev_per_angstrom": 0.028, "relaxed_positions_of_atoms_that_moved_over_0.15_angstrom": {"N1": [6.6, 7.59, 7.28], "N17": [0.46, 8.82, 1.12], "N21": [6.28, 9.29, 9.79], "N23": [9.54, 8.44, 8.12], "N24": [2.66, 9.29, 2.65], "N38": [4.45, 11.07, 5.38], "N41": [6.84, 0.17, 3.22], "N42": [5.27, 9.13, 3.32], "O50": [2.19, 10.44, 7.06], "O54": [3.44, 7.05, 4.03], "O56": [7.47, 10.46, 0.99], "O61": [7.45, 6.81, 4.95], "O63": [4.49, 8.97, 7.21], "O66": [3.46, 5.27, 2.29], "Si73": [4.9, 10.8, 3.75], "Si75": [4.2, 4.47, 6.41], "Si76": [7.49, 8.07, 5.99], "Si85": [5.08, 1.42, 6.13], "Si88": [3.8, 10.39, 6.87], "Si98": [5.65, 8.45, 8.38], "Au111": [4.86, 7.15, 5.69]}}, {"charge": "+1", "unpaired_electrons": 0, "carriers": "on or beside the defect", "lowest_of_the_charges_tried_at_fermi_levels": "below 2.28 eV", "formation_energy_in_r2scan_ev": 0.98, "correction_included_in_hse06_ev": 0.55, "bonds_of_the_added_Au": "O at 2.04, O at 2.07 Å", "unpaired_electrons_tried_in_either_method": [0, 2], "starts": {"HSE06": 1, "r²SCAN": 21}, "largest_force_ev_per_angstrom": 0.011, "relaxed_positions_of_atoms_that_moved_over_0.15_angstrom": {"N17": [0.46, 8.81, 1.12], "N24": [2.63, 9.3, 2.65], "N38": [4.45, 11.08, 5.37], "N41": [6.84, 0.16, 3.23], "N42": [5.25, 9.14, 3.27], "O50": [2.23, 10.43, 7.1], "O54": [3.34, 7.04, 3.93], "O66": [3.44, 5.23, 2.25], "Si73": [4.9, 10.8, 3.74], "Si106": [3.91, 8.13, 2.83], "Au111": [3.96, 7.84, 5.7]}}, {"charge": "0", "unpaired_electrons": 1, "carriers": "on or beside the defect", "formation_energy_in_r2scan_ev": 2.63, "bonds_of_the_added_Au": "O at 2.32, Si at 2.34 Å", "atoms_with_most_spin": [{"atom": "Au111", "spin": 0.39}, {"atom": "N1", "spin": 0.12, "from_the_added_atom_angstrom": 3.3, "bonds": "Si at 1.62, Si at 1.63 Å"}, {"atom": "Si76", "spin": 0.12, "from_the_added_atom_angstrom": 2.3, "bonds": "N at 1.62, O at 1.65, N at 1.73, Au at 2.34 Å"}], "other_minima": [{"uncorrected_energy_over_this_in_hse06_ev": 0.22, "unpaired_electrons": 1}], "unpaired_electrons_tried_in_either_method": [1], "starts": {"HSE06": 2, "r²SCAN": 23}, "largest_force_ev_per_angstrom": 0.02, "relaxed_positions_of_atoms_that_moved_over_0.15_angstrom": {"N6": [0.25, 7.74, 3.63], "N17": [0.47, 8.81, 1.09], "N24": [2.64, 9.3, 2.66], "N38": [4.45, 11.06, 5.41], "N41": [6.85, 0.11, 3.26], "O46": [9.53, 8.36, 5.65], "O50": [2.24, 10.44, 7.12], "O61": [7.4, 6.83, 5.07], "O63": [4.63, 9.1, 7.45], "Si73": [4.9, 10.75, 3.78], "Si76": [6.78, 7.96, 6.1], "Si81": [7.47, 0.2, 4.97], "Si86": [6.95, 9.24, 3.62], "Si97": [0.96, 9.05, 2.73], "Au111": [4.58, 7.36, 5.54]}}, {"charge": "−1", "unpaired_electrons": 0, "carriers": "on or beside the defect", "lowest_of_the_charges_tried_at_fermi_levels": "above 2.28 eV", "formation_energy_in_r2scan_ev": 4.1, "correction_included_in_hse06_ev": -0.08, "bonds_of_the_added_Au": "Si at 2.36, Si at 2.80, Si at 2.90 Å", "other_minima": [{"uncorrected_energy_over_this_in_hse06_ev": 0.16, "unpaired_electrons": 0}], "unpaired_electrons_tried_in_either_method": [0], "starts": {"HSE06": 2, "r²SCAN": 23}, "largest_force_ev_per_angstrom": 0.013, "relaxed_positions_of_atoms_that_moved_over_0.15_angstrom": {"N17": [0.37, 8.8, 1.11], "N24": [2.58, 9.17, 2.45], "N38": [4.35, 11.14, 5.54], "N39": [3.66, 0.55, 2.65], "O50": [2.28, 10.45, 7.45], "O54": [3.16, 6.82, 3.67], "Si73": [3.88, 10.3, 4.16], "Si85": [5.08, 1.47, 6.15], "Si97": [0.89, 9.03, 2.75], "Au111": [2.33, 8.9, 5.26]}}]}